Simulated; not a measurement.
{"formula": "Sr2TiMoO6", "space_group": "C2/m", "property": "magnetic ordering temperature, exchange couplings and magnons", "method": {"name": "r²SCAN linear response, with a classical Monte Carlo", "program": "The DFT code and UppASD 6.0.2", "known_error": "On insulators it came within a fifth of the measured ordering temperature for 10 of 16 in our first test, but within a quarter for only 3 of 11 in a second, where it gave 0.5 to 5 times the measured one."}, "notes": ["The spins are turned slightly, with all the electrons free to relax, and the energy is mapped on E = −Σ J e·e over pairs of unit vectors, so a positive J favours parallel spins.", "The response is on a k-mesh of 405 points, with 212 empty bands and a smearing of 0.1 eV.", "The response leaves out the U with which the crystal was relaxed.", "The Curie–Weiss temperature is much rougher than an ordering temperature, and can have the wrong sign where couplings compete.", "The remaining notes are on the crystal's structure and ground state.", "The crystal's structure is within 0.1 Å of space group I4/m.", "The gap in r²SCAN+U may be too narrow, but a U on Mo or W can also open a gap in a crystal that is really a metal.", "r²SCAN+U can choose the wrong magnetic order, or give one to a crystal that really has none.", "With a U, an order of the d orbitals can distort a crystal far more than it really does."], "caution": "Some of these results are doubtful; see the notes after them.", "structure": {"cell": {"a": 7.855, "b": 7.92, "c": 5.582, "beta": 134.39}, "sites": [["Sr", "4g", 0, 0.2508, 0], ["Ti", "2c", 0, 0, 0.5], ["Mo", "2d", 0, 0.5, 0.5], ["O", "4h", 0, 0.2482, 0.5], ["O", "4i", 0.2149, 0, 0.4334], ["O", "4i", 0.2739, 0, 0.9834]], "relaxed_in": "r²SCAN+U (U = 1.4 eV on Ti and 2.7 eV on Mo)", "starting_structure": "a calculated one from the Materials Project"}, "values": {"neel_temperature_K": null}, "ground_state": {"method": "r²SCAN+U", "program": "dft", "energy_above_hull_meV_per_atom": 8, "magnetic_order": "antiferromagnetic"}, "notes_on_the_results": {"notes": ["Since this calculation closes the gap, none of the figures below is given as a value.", "In this calculation it is a metal, although the ground state has a gap, so what follows are a metal's couplings and may be far from the insulator's. Its spins are Mo 1.71 μB, with what they induce around them.", "The chief couplings in meV, each with the first atom's number of such neighbours and how their spins lie: Mo–Mo −8.6 (2 at 5.58 Å, opposed), +8.4 (4 at 5.58 Å, parallel), −9.3 (6 at 5.62 Å, opposed), −3.8 (2 at 7.86 Å, parallel), −2.0 (2 at 7.92 Å, parallel), −5.6 (2 at 7.98 Å, parallel).", "All of one atom's couplings add up to: Mo +82.4 meV. In such a sum each counts as positive where it favours this order. The model fades them out between 7 and 14 Å, and each sum is of the faded ones, though the chief couplings are given whole. In the model, parallel spins lie 71 meV per spin above this order, with the structure held.", "In the model this order is stable against every small turn, so no spiral, canting or other order lies lower.", "In a classical Monte Carlo (UppASD) it orders at 223 K, against 319 K in mean field. The Curie–Weiss temperature is −228 K.", "Magnons, by UppASD's linear spin-wave theory without anisotropy: their band is 157 meV wide, and long waves travel at 40 km/s in the fastest direction and 32 in the slowest. The higher magnons would be broadened by the electrons' spin flips.", "The remaining notes are on the crystal's structure and ground state.", "The crystal's relaxation began in space group I4/m with 10 atoms in the primitive cell, and didn't keep that symmetry."]}, "run_times": {"this_property": ["r²SCAN single point (20 atoms, 64 k-points, spin-polarised, light settings): 14 s on 16 vCPUs (AMD EPYC).", "r²SCAN single point with exchange couplings (20 atoms, 405 k-points, spin-polarised): 32 min on 16 vCPUs (AMD EPYC).", "UppASD, classical Heisenberg Monte Carlo temperature scan with the model's ground state and spin waves (2 spins and 86 couplings per cell, supercells of some thousands of spins): 34 s on 16 vCPUs (AMD EPYC).", "Together these used 8.7 vCPU-hours."]}}